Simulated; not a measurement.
{"formula": "CuIn0.5B0.5S2", "space_group": "I-42d", "property": "random alloy", "of": {"alloy": "CuIn1-xBxS2", "x": 0.5}, "method": {"name": "r²SCAN on a special quasirandom cell of 128 atoms, at 0 K and without the entropy of mixing; the gap is HSE06's without spin–orbit coupling, self-consistent on one k-point, plus what a dense mesh adds in the end members, and with degenerate band edges averaged", "program": "The DFT code, and icet 4.0 for the arrangement", "known_error": "In our tests on 14 alloys of tetrahedral semiconductors, the gap (with spin–orbit coupling, where that was calculated) was on average 0.2 eV narrower than the measured one (mostly at low temperature); and outside the nitrides the bowing was on average 0.1 eV off, and usually too small."}, "notes": ["The gap with spin–orbit coupling is HSE06's, less the 0.02 eV that the coupling takes from the end members' gaps in r²SCAN, in proportion.", "The distances are means over each shared site's 4 nearest atoms."], "caution": "Some of these results are doubtful; see the notes after them.", "structure": {"cell": {"a": 5.237, "c": 10.17}, "sites": [["Cu", "4a", 0, 0, 0], [{"In": 0.5, "B": 0.5}, "4b", 0, 0, 0.5], ["S", "8d", 0.2624, 0.25, 0.125]], "relaxed_in": "r²SCAN", "starting_structure": "one between the relaxed CuInS2 and CuBS2, both begun in the structure of CuInS2, which is a measured one from the Crystallography Open Database"}, "values": {"band_gap_eV": 2.1, "band_gap_with_spin_orbit_eV": 2.08, "gap_type": "direct", "valence_top_at": "Γ", "conduction_bottom_at": "Γ", "end_members_gaps_in_this_structure_eV": {"CuInS2": 1.2, "CuBS2": 2.76}, "mixing_energy_meV_per_atom": 69.8, "interaction_parameter_eV_per_shared_site": 1.116, "formation_energy_eV_per_atom": -0.473, "density_g_per_cm3": 4.54, "volume_Å3_per_atom": 17.43, "volume_above_vegards_law_percent": 0.1, "mean_nearest_neighbour_distances_Å": {"In–S": 2.45, "B–S": 1.99}}, "ground_state": {"method": "r²SCAN", "program": "dft", "energy_above_hull_meV_per_atom": 70}, "notes_on_the_results": {"notes": ["The gap lies 0.1 eV above the line between the end members', and may be too wide by about as much, since so small a cell lacks the larger clusters that would narrow it. The bowing is in the same doubt.", "The structure is the supercell's average, in CuInS2's symmetry, and the atoms lie up to 0.57 Å from its sites. A learned potential took the relaxation's first steps, and DFT finished it.", "The formation energy is relative to fcc Cu, α-rhombohedral B, tetragonal In and orthorhombic S₈."]}, "run_times": {"this_property": ["r²SCAN single point, 5 runs (8 atoms): from 5 s (75 k-points, light settings) to 11 s (256 k-points) on 4 vCPUs (AMD EPYC), summing to 42 s.", "r²SCAN relaxation (8 atoms, 147 k-points, 5 steps): 15 s on 4 vCPUs (AMD EPYC).", "r²SCAN single point with band energies, 2 runs (8 atoms, 147 k-points): 6 s (bands at 3 k-points) and 14 s (bands at 90 k-points) on 4 vCPUs (AMD EPYC).", "The learned potential PET-MAD, first guess at the structure, which DFT may not use (8 atoms): 11 s on 4 vCPUs (Intel Xeon).", "r²SCAN single point, 5 runs (8 atoms): from 10 s (75 k-points, spin-polarised) to 15 s (128 k-points) on 4 vCPUs (Intel Xeon), summing to 57 s.", "r²SCAN relaxation, 3 runs (8 atoms, 75 k-points): from 7 s (2 steps) to 12 s (6 steps) on 4 vCPUs (Intel Xeon), summing to 29 s.", "r²SCAN relaxation (128 atoms, 2×2×2 k-mesh, 5 steps): 3.4 min on 16 vCPUs (Intel Xeon).", "r²SCAN single point with band energies, 4 runs (8 atoms): from 6 s (75 k-points, bands at 3 k-points) to 11 s (75 k-points, bands at 61 k-points) on 4 vCPUs (Intel Xeon), summing to 31 s.", "r²SCAN single point with band energies (128 atoms, 1 k-point, bands at 1 k-point): 47 s on 16 vCPUs (Intel Xeon).", "The learned potential PET-MAD, relaxations of the shaken end members, with the choice of their supercell (128 atoms): 1.9 min on 4 vCPUs (AMD EPYC).", "HSE06 single point with band energies, 4 runs (8 atoms, bands at 2 k-points): from 13 s (16 k-points) to 44 s (5×5×5 k-mesh) on 16 vCPUs (Intel Xeon), summing to 95 s.", "icet and the learned potential PET-MAD, search for a special quasirandom structure, and its relaxation to start DFT from (128 atoms): 3.2 min on 4 vCPUs (AMD EPYC).", "r²SCAN+SOC single point with band energies, 2 runs (8 atoms, 16 k-points, bands at 2 k-points): 11 to 17 s each on 4 vCPUs (Intel Xeon).", "HSE06 single point with unfolded bands (128 atoms, 1 k-point, bands at 1 k-point): 19 min on 32 vCPUs (Intel Xeon).", "Together these used 12 vCPU-hours.", "Its runs, timed or not, include those on its pure end members."]}}